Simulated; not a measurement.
{"formula": "BaYMn2S5", "space_group": "P4/mmm", "property": "plasma frequency and Fermi velocity", "method": {"name": "r²SCAN", "program": "The DFT code and BoltzTraP2 26.3.1", "known_error": "In our tests on 28 metals, its plasma frequencies missed the measured ones by 13% in the median and were mostly too high, most of all in the magnets Fe and FeSn, at 1.7 and 2.6 times the measured."}, "notes": ["BoltzTraP2 interpolated the bands from 256 irreducible k-points. The sums over the Fermi surface are at 300 K, without spin–orbit coupling. The plasma frequency is Drude's, unscreened. All electrons are taken to have one mean free path λ, which isn't calculated. Correlations that make electrons heavier are left out.", "These are the figures of the magnetic order that is given, and can change much with that order.", "The remaining notes are on the crystal's structure and ground state.", "Without a U, r²SCAN can turn an insulating sulfide or selenide with moments into a metal, as r²SCAN did GaV₄S₈ in our tests, though most such metals had no gap in HSE06 either.", "r²SCAN can give a metal moments that are too large, or that the real one lacks, and can choose the wrong order."], "caution": "Some of these results are doubtful; see the notes after them.", "structure": {"cell": {"a": 4.685, "c": 9.084}, "sites": [["Ba", "1a", 0, 0, 0], ["Y", "1b", 0, 0, 0.5], ["Mn", "2h", 0.5, 0.5, 0.2587], ["S", "1c", 0.5, 0.5, 0], ["S", "4i", 0, 0.5, 0.314]], "relaxed_in": "r²SCAN", "starting_structure": "a calculated one from the Open Quantum Materials Database"}, "values": {"plasma_frequency_eV": 2.55, "rms_fermi_velocity_1e5_m_per_s": 7.82, "resistivity_times_mean_free_path_1e-16_ohm_m2": 60.2, "lowest_plasma_frequency_eV": 0.13, "highest_plasma_frequency_eV": 3.12, "resistivity_times_mean_free_path_along_best_axis_1e-16_ohm_m2": 40.2, "resistivity_times_mean_free_path_along_worst_axis_1e-16_ohm_m2": null}, "ground_state": {"method": "r²SCAN", "program": "dft", "energy_above_hull_meV_per_atom": 69, "magnetic_order": "antiferromagnetic"}, "notes_on_the_results": {"notes": ["The plasma frequency is 3.12 eV in the ab plane and 0.13 along c, with a root mean square of 2.55. On their own k-mesh, these sums have 0.090 states per eV and atom at the Fermi level.", "The resistivity times λ is 40.2 × 10⁻¹⁶ Ω m² in the ab plane and 17000 along c, with a harmonic mean of 60.2. A product of over 999 isn't given as a value, since it is only rough, and the k-mesh's noise can make it far too low.", "A plasma frequency under 0.2 eV may be mostly the k-mesh's noise."]}, "run_times": {"this_property": ["r²SCAN single point with band energies, 5 runs (9 atoms, 432 k-points, spin-polarised): from 15 s (bands at 50 k-points) to 33 s (bands at 320 k-points) on 16 vCPUs (AMD EPYC), summing to 1.9 min.", "BoltzTraP2, band interpolation and Boltzmann transport, 3 runs (9 atoms, 4 bands): from 4 s (50 irreducible k-points) to 6 s (256 irreducible k-points) on 4 vCPUs (Intel Xeon), summing to 14 s.", "Together these used 32 vCPU-minutes."]}}